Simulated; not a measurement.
{"formula": "BaH2SiP4O14", "space_group": "P-1", "property": "electric field gradients and quadrupole couplings", "method": {"name": "r²SCAN", "program": "dft", "known_error": "In our tests on 74 crystals, 83 quadrupole couplings of various elements lay typically 10% from the measured ones, and within 25% four times in five, though small ones can be far off."}, "notes": ["The gradients are for atoms at rest. Vzz is the tensor's principal value of largest size. A coupling is the size of eQVzz/h, for the isotope's tabulated quadrupole moment Q (Stone, IAEA, INDC(NDS)-0833, 2021). A site's number counts its element's sites in the structure's order.", "Our tests had no ²H. Where water or a CH₃, NH₃ or NH₄ group turns, a measured coupling is an average, and can be far smaller.", "The remaining notes are on the crystal's structure and ground state.", "The gap in r²SCAN is typically 20 to 30% too narrow, by our tests."], "caution": "Some of these results are doubtful; see the notes after them.", "structure": {"cell": {"a": 4.614, "b": 6.613, "c": 9.024, "alpha": 75.14, "beta": 85.55, "gamma": 75.82}, "sites": [["Ba", "1a", 0, 0, 0], ["H", "2i", 0.4582, 0.4583, 0.1693], ["Si", "1b", 0, 0, 0.5], ["P", "2i", 0.0954, 0.5614, 0.7376], ["P", "2i", 0.4138, 0.1687, 0.6651], ["O", "2i", 0.0736, 0.2285, 0.3642], ["O", "2i", 0.1137, 0.5613, 0.1658], ["O", "2i", 0.1491, 0.0743, 0.6483], ["O", "2i", 0.2884, 0.4258, 0.6267], ["O", "2i", 0.3206, 0.6118, 0.8349], ["O", "2i", 0.3542, 0.8524, 0.4616], ["O", "2i", 0.4871, 0.9093, 0.172]], "relaxed_in": "r²SCAN", "starting_structure": "a measured one from the Crystallography Open Database"}, "values": {"sites": {"Ba": {"Vzz_1e21_V_per_m2": 15.5, "asymmetry": 0.56, "isotope": "137Ba", "quadrupole_coupling_size_MHz": 88.4, "highest_NQR_line_MHz": 46.5}, "H": {"Vzz_1e21_V_per_m2": 2.35, "asymmetry": 0.11, "isotope": "2H", "quadrupole_coupling_size_MHz": 0.162, "highest_NQR_line_MHz": 0.126}, "Si": {"Vzz_1e21_V_per_m2": -0.45, "asymmetry": 0.71}, "P1": {"Vzz_1e21_V_per_m2": 4.55, "asymmetry": 0.99}, "P2": {"Vzz_1e21_V_per_m2": 4.63, "asymmetry": 0.8}, "O1": {"Vzz_1e21_V_per_m2": 11.8, "asymmetry": 0.19, "Vzz_axis": "at 14° to its shortest bond (to P)", "isotope": "17O", "quadrupole_coupling_size_MHz": 7.32, "highest_NQR_line_MHz": 2.18}, "O2": {"Vzz_1e21_V_per_m2": 8.24, "asymmetry": 0.38, "Vzz_axis": "towards a neighbouring P", "isotope": "17O", "quadrupole_coupling_size_MHz": 5.1, "highest_NQR_line_MHz": 1.49}, "O3": {"Vzz_1e21_V_per_m2": 11.5, "asymmetry": 0.4, "Vzz_axis": "at 14° to its shortest bond (to P)", "isotope": "17O", "quadrupole_coupling_size_MHz": 7.09, "highest_NQR_line_MHz": 2.07}, "O4": {"Vzz_1e21_V_per_m2": 13.0, "asymmetry": 0.46, "Vzz_axis": "at 26° to its shortest bond (to P)", "isotope": "17O", "quadrupole_coupling_size_MHz": 8.03, "highest_NQR_line_MHz": 2.32}, "O5": {"Vzz_1e21_V_per_m2": 12.3, "asymmetry": 0.77, "Vzz_axis": "at 32° to the line to its nearest atom, an H", "isotope": "17O", "quadrupole_coupling_size_MHz": 7.63, "highest_NQR_line_MHz": 2.09}, "O6": {"Vzz_1e21_V_per_m2": 12.3, "asymmetry": 0.25, "Vzz_axis": "at 12° to its shortest bond (to P)", "isotope": "17O", "quadrupole_coupling_size_MHz": 7.64, "highest_NQR_line_MHz": 2.26}, "O7": {"Vzz_1e21_V_per_m2": 8.0, "asymmetry": 0.22, "Vzz_axis": "towards a neighbouring P", "isotope": "17O", "quadrupole_coupling_size_MHz": 4.95, "highest_NQR_line_MHz": 1.47}}}, "ground_state": {"method": "r²SCAN", "program": "dft", "energy_above_hull_meV_per_atom": 0, "magnetic_order": "none"}, "notes_on_the_results": {"notes": ["By Löwdin's projections, O4's p orbital along the axis of Vzz holds 1.48 electrons, and the two across it 1.80 each on average; O5's p orbital along the axis of Vzz holds 1.47 electrons, and the two across it 1.80 each on average; O6's p orbital along the axis of Vzz holds 1.51 electrons, and the two across it 1.81 each on average. These counts move charge from anions to cations, so they compare only between sites with like neighbours, and to about 0.03 electron. In our tests such counts followed large changes of a gradient, but not always those of about 10%.", "Where the asymmetry is near 1, Vzz's sign and axis say little."]}, "run_times": {"this_property": ["r²SCAN single point with electric field gradients (22 atoms, 160 k-points): 13 s on 16 vCPUs (AMD EPYC).", "r²SCAN single point (22 atoms, 160 k-points): 18 s on 16 vCPUs (AMD EPYC).", "Together these used 8.3 vCPU-minutes."]}}